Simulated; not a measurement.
{"formula": "Y6Ga2O", "space_group": "P2_1/c", "property": "electric field gradients and quadrupole couplings", "method": {"name": "r²SCAN", "program": "dft", "known_error": "In our tests on 74 crystals, none a known magnet or with a U, 83 quadrupole couplings lay typically 10% from the measured ones, but small ones can be far off, and in four salts with nearly degenerate d orbitals Fe's Mössbauer splittings were mostly 1.6 to 3 times too large."}, "notes": ["The gradients are for atoms at rest. Vzz is the tensor's principal value of largest size. A coupling is the size of eQVzz/h, for the isotope's tabulated quadrupole moment Q (Stone, IAEA, INDC(NDS)-0833, 2021). A site's number counts its element's sites in the structure's order.", "The gradients are those of the magnetic state, whose order, uneven filling of the orbitals or slight distortion can give a site a gradient or an asymmetry that the structure's symmetry forbids. Where it makes a site's atoms differ, the largest is given. An NQR line leaves out the hyperfine field of that order, which would split it.", "The remaining notes are on the crystal's structure and ground state.", "r²SCAN can give a metal moments that are too large, or that the real one lacks, and can choose the wrong order."], "caution": "Some of these results are doubtful; see the notes after them.", "structure": {"cell": {"a": 6.362, "b": 7.455, "c": 11.31, "beta": 123.22}, "sites": [["Y", "4e", 0.1284, 0.0305, 0.2472], ["Y", "4e", 0.215, 0.6931, 0.0547], ["Y", "4e", 0.3745, 0.169, 0.0537], ["Ga", "4e", 0.3051, 0.1091, 0.7494], ["O", "2a", 0, 0, 0]], "relaxed_in": "r²SCAN", "starting_structure": "a calculated one from the Alexandria database"}, "values": {"sites": {"Y1": {"Vzz_1e21_V_per_m2": -5.27, "asymmetry": 0.49}, "Y2": {"Vzz_1e21_V_per_m2": 5.32, "asymmetry": 0.61}, "Y3": {"Vzz_1e21_V_per_m2": -3.09, "asymmetry": 0.98}, "Ga": {"Vzz_1e21_V_per_m2": 3.16, "asymmetry": 0.58, "Vzz_axis": "at 68° to its shortest bond (to Y)", "isotope": "69Ga", "quadrupole_coupling_size_MHz": 13.1, "highest_NQR_line_MHz": 6.88}, "O": {"Vzz_1e21_V_per_m2": 1.26, "asymmetry": 0.57, "isotope": "17O", "quadrupole_coupling_size_MHz": 0.781, "highest_NQR_line_MHz": 0.222}}}, "ground_state": {"method": "r²SCAN", "program": "dft", "energy_above_hull_meV_per_atom": 50, "magnetic_order": "ferromagnetic"}, "notes_on_the_results": {"notes": ["By Löwdin's projections, Ga's p orbital along the axis of Vzz holds 0.94 electrons, and the two across it 0.97 each on average. These counts move charge from anions to cations, so they compare only between sites with like neighbours, and to about 0.03 electron. In our tests an imbalance of under 0.2 electron followed the gradient poorly.", "At Y1, Y2, Y3 and O, a coarser mesh of k-points may change the gradient by up to a quarter, or by 0.04 × 10²¹ V/m² where it is small.", "Where the asymmetry is near 1, Vzz's sign and axis say little."]}, "run_times": {"this_property": ["r²SCAN single point with electric field gradients, 2 runs (18 atoms, spin-polarised): 91 s (200 k-points) and 2.5 min (420 k-points) on 16 vCPUs (AMD EPYC).", "r²SCAN single point (18 atoms, 192 k-points, spin-polarised): 2.9 min on 16 vCPUs (AMD EPYC).", "Together these used 1.8 vCPU-hours."]}}